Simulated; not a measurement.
{"formula": "Mg2Si2As3P", "space_group": "C2", "property": "second-order optical susceptibility", "method": {"name": "r²SCAN perturbation theory to third order, for the electrons at low frequency with the ions held", "program": "The DFT code, with our own scripts for the figures over directions", "known_error": "The error of these figures isn't known, since our tests against measurement counted no such run."}, "notes": ["The response has local fields but no excitons, and keeps r²SCAN's own gap, which is about 1.5 eV on its k-mesh, though a mesh can miss the band edges.", "The remaining notes are on the crystal's structure and ground state.", "The gap in r²SCAN is typically 20 to 30% too narrow, by our tests."], "caution": "Some of these results are doubtful; see the notes after them.", "structure": {"cell": {"a": 12.021, "b": 5.885, "c": 5.848, "beta": 118.53}, "sites": [["Mg", "4c", 0.1212, 0, 0.8647], ["Si", "4c", 0.123, 0.4879, 0.3785], ["As", "2a", 0, 0.7033, 0], ["As", "4c", 0.2501, 0.741, 0.715], ["P", "2b", 0, 0.2852, 0.5]], "relaxed_in": "r²SCAN", "starting_structure": "a calculated one from the Open Quantum Materials Database"}, "values": {"powder_d_pm_per_V": null, "largest_d_with_pump_and_harmonic_polarised_alike_pm_per_V": null}, "ground_state": {"method": "r²SCAN", "program": "dft", "energy_above_hull_meV_per_atom": 2, "magnetic_order": "none"}, "notes_on_the_results": {"notes": ["This run failed a check, so its figures are only in these notes, as calculated, and aren't given as values. The program's own bound on the numerical error of its third-order response, in r²SCAN, stayed over a quarter of the largest entry on the meshes that were tried.", "d = χ⁽²⁾/2 in pm/V, with x along a, y along b and z normal to both: d₂₃ = +44.1, d₁₆ = −43.7, d₁₄ = +31.7, d₂₂ = +2.08, and symmetry gives the rest.", "Kurtz and Perry's root mean square over orientations, as for a powder, is 45.7 pm/V. With the pump and its harmonic polarised alike, d reaches 63.1 pm/V, at θ = 39° from z and φ = 67° from x.", "The electrons' refractive index at low frequency is 2.882 for light polarised along b; 2.884 along c; 2.954 at θ = 61° from z and φ = 0° from x (x lies along a, and z is normal to a and b). Miller's ratio, the powder's d over the cube of the mean susceptibility of 7.45, is 0.111 pm/V.", "The k-points, the basis and the real-space grids leave an error of up to about 39% of the largest entry of χ⁽²⁾. That is the program's own bound, whose part from the k-points was 2 to 25 times the true error in our tests."]}, "run_times": {"this_property": ["r²SCAN DFPT Raman tensors and χ⁽²⁾ with their ground state, 2 runs (8 atoms, 6×6×6 k-mesh for the field's response in a reduced basis): 6.2 min (4×4×4 k-mesh) and 9.7 min (6×6×6 k-mesh) on 16 vCPUs."]}}